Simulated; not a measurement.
{"formula": "V2Fe3Pt4", "space_group": "C2/m", "property": "electric field gradients and quadrupole couplings", "method": {"name": "r²SCAN", "program": "dft", "known_error": "These runs use the DFT code's usual PAW data, as the ground state did."}, "notes": ["The gradients are for atoms at rest. Vzz is the tensor's principal value of largest size. A coupling is the size of eQVzz/h, for the isotope's tabulated quadrupole moment Q (Stone, IAEA, INDC(NDS)-0833, 2021). A site's number counts its element's sites in the structure's order.", "Spin–orbit coupling is left out, which can move the gradients at and beside Pt. In our tests it moved some heavy elements' by next to nothing, and Bi's in Bi₂Se₃ by over half.", "The gradients are those of the magnetic state, whose order, uneven filling of the orbitals or slight distortion can give a site a gradient or an asymmetry that the structure's symmetry forbids. Where it makes a site's atoms differ, the largest is given. An NQR line leaves out the hyperfine field of that order, which would split it.", "The remaining notes are on the crystal's structure and ground state.", "r²SCAN puts the magnetic metals Cr, Fe and Co too low in energy beside many of their compounds, so one that has been made can seem unstable, most of all where that element is among its competing phases.", "r²SCAN can give a metal moments that are too large, or that the real one lacks, and can choose the wrong order."], "caution": "Some of these results are doubtful; see the notes after them.", "structure": {"cell": {"a": 8.556, "b": 3.871, "c": 8.013, "beta": 108.99}, "sites": [["V", "4i", 0.3229, 0, 0.7678], ["Fe", "2a", 0, 0, 0], ["Fe", "4i", 0.3392, 0, 0.4468], ["Pt", "4i", 0.0119, 0, 0.3335], ["Pt", "4i", 0.3357, 0, 0.1109]], "relaxed_in": "r²SCAN", "starting_structure": "a calculated one from the Alexandria database"}, "values": {"sites": {"V": {"Vzz_1e21_V_per_m2": 2.04, "asymmetry": 0.92, "isotope": "51V", "quadrupole_coupling_size_MHz": 2.56, "highest_NQR_line_MHz": 0.499}, "Fe1": {"Vzz_1e21_V_per_m2": -1.98, "asymmetry": 0.25}, "Fe2": {"Vzz_1e21_V_per_m2": 2.12, "asymmetry": 0.86}, "Pt1": {"Vzz_1e21_V_per_m2": 3.39, "asymmetry": 0.78, "Vzz_axis": "at 58° to its shortest bond (to Fe)"}, "Pt2": {"Vzz_1e21_V_per_m2": 9.84, "asymmetry": 0.0, "Vzz_axis": "at 41° to its shortest bond (to Fe)"}}}, "ground_state": {"method": "r²SCAN", "program": "dft", "energy_above_hull_meV_per_atom": 41, "magnetic_order": "ferrimagnetic"}, "notes_on_the_results": {"notes": ["By Löwdin's projections in the DFT code, Pt1's d orbitals hold 8.99 electrons, and dxy + dx²−y² − (dxz + dyz)/2 − dz² is 0.00, with z along the axis of Vzz; Pt2's d orbitals hold 8.99 electrons, and dxy + dx²−y² − (dxz + dyz)/2 − dz² is −0.03, with z along the axis of Vzz. These counts move charge from anions to cations, so they compare only between sites with like neighbours, and to about 0.03 electron. A positive imbalance makes Vzz more positive, but uneven p orbitals, which aren't counted, often outweigh it.", "The gradient at Pt1 and Pt2 is what is left of large parts that cancel.", "At V, Fe1 and Fe2, a coarser mesh of k-points may change the gradient by up to a quarter, or by 0.04 × 10²¹ V/m² where it is small.", "We haven't compared a gradient at Pt1 and Pt2 with measurement, so the known error doesn't cover it.", "Where the asymmetry is near 1, Vzz's sign and axis say little."]}, "run_times": {"this_property": ["r²SCAN single point with electric field gradients (9 atoms, 3,456 k-points, spin-polarised): 2.3 min on 16 vCPUs (Intel Xeon).", "r²SCAN single point with electric field gradients on a coarser k-mesh as a check (9 atoms, 1,512 k-points, spin-polarised): 2.0 min on 16 vCPUs (Intel Xeon).", "r²SCAN single point (9 atoms, 675 k-points, spin-polarised): 71 s on 16 vCPUs (AMD EPYC).", "Together these used 88 vCPU-minutes."]}}